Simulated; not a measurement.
{"formula": "LaOs4B4", "space_group": "P4_2/n", "property": "relaxed structure and formation energy", "method": {"name": "r²SCAN", "program": "our DFT code", "known_error": "On alloys and other crystals with few anions or none in our tests, it missed measured formation enthalpies by 0.05 eV per atom and volumes by 1.5% on average. Its competing phases and elements may have used one too. Put on one zero, their energies agreed within 0.13 meV per atom in nine of ten, but about one magnetic run in fifty ended in another state."}, "notes": ["A learned potential took the relaxation's first steps, and DFT finished it. No distortion of lower symmetry was looked for, except any that an order of spins or orbitals brings, so the crystal may be unstable against one.", "The values with spin–orbit coupling rest on a further run, with no atom moved. All the others leave it out. In our tests on six compounds, our DFT code and VASP differed by 0.01 eV per atom on average in the coupling's effect on the formation energy.", "The hull is built from a list of measured and predicted phases of these elements, in the same method. Most of those were relaxed by a learned potential and then loosely by DFT, which in a few left the potential's cell as it was.", "In our tests the cohesive energies of 22 transition metals missed by 0.4 eV per atom on average, and a compound carries its elements' errors in proportion.", "The states at the Fermi level are averaged over about 0.1 eV.", "The formation energy is relative to double hcp La, hcp Os and α-rhombohedral B.", "Our list of phases has no other structure of this formula, so none was compared."], "values": {"formation_energy_eV_per_atom": -0.437, "energy_above_hull_meV_per_atom": 0, "cohesive_energy_eV_per_atom": 7.23, "band_gap_eV": 0.0, "states_at_fermi_level_per_eV_per_atom": 0.68, "unenhanced_sommerfeld_coefficient_mJ_per_K2_per_mol_of_atoms": 1.6, "density_g_per_cm3": 13.47, "volume_Å3_per_atom": 12.92, "magnetic_order": "none", "formation_energy_with_spin_orbit_eV_per_atom": -0.425, "band_gap_with_spin_orbit_eV": 0.0, "states_at_fermi_level_with_spin_orbit_per_eV_per_atom": 0.66, "dimensions_of_bonding": 3, "is_polar": false, "nearest_neighbours_Å": {"B–B": 1.79, "Os–B": 2.14, "La–B": 2.94}, "neighbours": {"La": "12 B (4 at 2.94, 4 at 3.09 and 4 at 3.47 Å), 8 Os (4 at 3.23 and 4 at 3.24 Å) and 2 La at 3.98 Å [4 more Os at 3.73 Å]", "Os": "4 B (1 at 2.14, 1 at 2.16 and 2 at 2.18 Å), 6 Os (1 at 2.74, 4 at 2.78 and 1 at 2.95 Å) and 2 La at 3.23 and 3.24 Å [1 more B at 2.82 Å]", "B": "1 B at 1.79 Å, 4 Os (1 at 2.14, 1 at 2.16 and 2 at 2.18 Å) and 3 La (1 at 2.94, 1 at 3.09 and 1 at 3.47 Å)"}, "lowest_mixture_of_other_formulas": [{"formula": "LaOs2B2", "space_group": "Fddd", "share_of_atoms": 0.556, "formation_energy_eV_per_atom": -0.518, "structure_is_from": "the Materials Project"}, {"formula": "OsB", "space_group": "P-6m2", "share_of_atoms": 0.444, "formation_energy_eV_per_atom": -0.264, "structure_is_from": "the Materials Project"}], "energy_above_that_mixture_meV_per_atom": -32}, "structure": {"origin_choice": 2, "cell": {"a": 7.642, "c": 3.983}, "sites": [["La", "2a", 0.25, 0.25, 0.25], ["Os", "8g", 0.105, 0.6443, 0.1411], ["B", "8g", 0.031, 0.9143, 0.1416]], "relaxed_in": "r²SCAN", "before_relaxation": {"source": "a calculated one from the Materials Project", "space_group": "P4_2/n", "origin_choice": 2, "cell": {"a": 7.658, "c": 4.007}, "sites": [["La", "2a", 0.25, 0.25, 0.25], ["Os", "8g", 0.1045, 0.6435, 0.1396], ["B", "8g", 0.0324, 0.9149, 0.1397]]}}, "notes_on_the_results": {"notes": ["The relaxed crystal is itself among the listed phases, one from the Materials Project, and the Materials Project or the COD lists a sample in its space group.", "No lower state came from starting with parallel or opposed spins."]}, "run_times": {"relaxation_and_ground_state": ["Our DFT code, r²SCAN single point, 3 runs (18 atoms): from 18 s (54 k-points, spin-polarised) to 24 s (192 k-points, light settings) on 4 vCPUs (AMD EPYC), summing to 63 s.", "Our DFT code, r²SCAN single point, 9 runs: from 10 s (18 atoms, 400 k-points) to 17 s (18 atoms, 160 k-points, spin-polarised, light settings) on 16 vCPUs (AMD EPYC), summing to 1.9 min.", "Our DFT code, r²SCAN relaxation (18 atoms, 160 k-points, 6 steps): 11 s on 16 vCPUs (AMD EPYC).", "Our DFT code, r²SCAN single point with band energies (18 atoms, 180 k-points, bands at 152 k-points): 17 s on 16 vCPUs (AMD EPYC).", "Our DFT code, r²SCAN single point with density of states (18 atoms, 108 k-points, 864-point k-mesh for the density of states): 13 s on 16 vCPUs (AMD EPYC).", "Our DFT code, r²SCAN+SOC single point with density of states (18 atoms, 108 k-points, 864-point k-mesh for the density of states): 54 s on 16 vCPUs (AMD EPYC).", "Together these used 61 vCPU-minutes."]}}